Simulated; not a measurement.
{"formula": "EuSe", "space_group": "Fm-3m", "property": "plasma frequency and Fermi velocity", "method": {"name": "r²SCAN+rVV10", "program": "The DFT code and BoltzTraP2 26.3.1", "known_error": "In our tests on 28 metals, its plasma frequencies missed the measured ones by 13% in the median and were mostly too high, most of all in the magnets Fe and FeSn, at 1.7 and 2.6 times the measured."}, "notes": ["BoltzTraP2 interpolated the bands from 286 irreducible k-points. The sums over the Fermi surface are at 300 K, without spin–orbit coupling. The plasma frequency is Drude's, unscreened. All electrons are taken to have one mean free path λ, which isn't calculated. Correlations that make electrons heavier are left out.", "These are the figures of the magnetic order that is given, and can change much with that order.", "The remaining notes are on the crystal's structure and ground state.", "r²SCAN can make the volume of a compound of divalent Eu 5% too small."], "caution": "Some of these results are doubtful; see the notes after them.", "values": {"plasma_frequency_eV": 1.0, "rms_fermi_velocity_1e5_m_per_s": 2.11, "resistivity_times_mean_free_path_1e-16_ohm_m2": 118, "spin_polarisation_of_current_percent": 96}, "structure": {"cell": {"a": 6.078}, "sites": [["Eu", "4a", 0, 0, 0], ["Se", "4b", 0.5, 0.5, 0.5]], "relaxed_in": "r²SCAN+rVV10", "starting_structure": "a measured one from the Crystallography Open Database"}, "ground_state": {"method": "r²SCAN+rVV10", "program": "dft", "energy_above_hull_meV_per_atom": 0, "magnetic_order": "ferromagnetic"}, "notes_on_the_results": {"notes": ["The mean plasma frequency is 0.99 eV for the majority spin and 0.15 eV for the minority spin, which add in squares. In these sums the two spins have 0.24 and 0.01 states per eV and atom, with root-mean-square velocities of 2.11 and 2.01 × 10⁵ m/s. With one relaxation time, the current's spin polarisation is 96%, in favour of the majority spin.", "r²SCAN+rVV10 puts europium's filled 4f states too high, so the real crystal may be a semiconductor, with no Fermi surface.", "In this method it has few carriers, whose number rests on a slight overlap of the bands, so these figures are only rough.", "The remaining notes are on the crystal's structure and ground state.", "Its volume ends 5% smaller than in the measured structure from which it began, which is beyond the usual error.", "r²SCAN puts europium's filled 4f states too high, which often closes a gap, and then makes its magnetic order unreliable. In that functional the crystal's electrons nearly fill whole bands, so the real one may well be a semiconductor.", "r²SCAN+rVV10 can choose the wrong magnetic order in a metal."]}, "run_times": {"this_property": ["r²SCAN+rVV10 single point with band energies, 5 runs (2 atoms, 16×16×16 k-mesh, spin-polarised): from 11 s (bands at 56 k-points) to 34 s (bands at 320 k-points) on 4 vCPUs, summing to 1.9 min.", "BoltzTraP2, band interpolation and Boltzmann transport, 3 runs (2 atoms, 9 bands): from 17 s (120 irreducible k-points) to 23 s (286 irreducible k-points) on 4 vCPUs (AMD EPYC), summing to 58 s.", "Together these used 12 vCPU-minutes."]}}